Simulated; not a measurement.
{"formula": "Sr2Zn3AlGe4", "space_group": "P-4m2", "property": "plasma frequency and Fermi velocity", "method": {"name": "r²SCAN", "program": "The DFT code and BoltzTraP2 26.3.1", "known_error": "In our tests on 28 metals, its plasma frequencies missed the measured ones by 13% in the median and were mostly too high, most of all in the magnets Fe and FeSn, at 1.7 and 2.6 times the measured."}, "notes": ["BoltzTraP2 interpolated the bands from 4356 irreducible k-points. The sums over the Fermi surface are at 300 K, without spin–orbit coupling. The plasma frequency is Drude's, unscreened. All electrons are taken to have one mean free path λ, which isn't calculated. Correlations that make electrons heavier are left out."], "structure": {"cell": {"a": 4.426, "c": 10.496}, "sites": [["Sr", "2g", 0, 0.5, 0.2576], ["Zn", "1a", 0, 0, 0], ["Zn", "2g", 0, 0.5, 0.6279], ["Al", "1b", 0.5, 0.5, 0], ["Ge", "1c", 0.5, 0.5, 0.5], ["Ge", "1d", 0, 0, 0.5], ["Ge", "2g", 0, 0.5, 0.8664]], "relaxed_in": "r²SCAN", "starting_structure": "a calculated one from the Alexandria database"}, "values": {"plasma_frequency_eV": 4.86, "rms_fermi_velocity_1e5_m_per_s": 10.2, "resistivity_times_mean_free_path_1e-16_ohm_m2": 24.8, "lowest_plasma_frequency_eV": 0.83, "highest_plasma_frequency_eV": 5.93, "resistivity_times_mean_free_path_along_best_axis_1e-16_ohm_m2": 16.9, "resistivity_times_mean_free_path_along_worst_axis_1e-16_ohm_m2": 331}, "ground_state": {"method": "r²SCAN", "program": "dft", "energy_above_hull_meV_per_atom": 27, "magnetic_order": "none"}, "notes_on_the_results": {"notes": ["The plasma frequency is 5.93 eV in the ab plane and 0.83 along c, with a root mean square of 4.86. On their own k-mesh, these sums have 0.18 states per eV and atom at the Fermi level.", "The resistivity times λ is 16.9 × 10⁻¹⁶ Ω m² in the ab plane and 331 along c, with a harmonic mean of 24.8."]}, "run_times": {"this_property": ["r²SCAN single point with band energies (10 atoms, 256 k-points, bands at 50 k-points): 29 s on 4 vCPUs (AMD EPYC).", "r²SCAN single point with band energies, 11 runs (10 atoms, 256 k-points): from 12 s (bands at 105 k-points) to 66 s (bands at 2,178 k-points) on 16 vCPUs (AMD EPYC), summing to 6.4 min.", "BoltzTraP2, band interpolation and Boltzmann transport, 5 runs (10 atoms, 5 bands): from 7 s (252 irreducible k-points) to 23 s (1,650 irreducible k-points) on 4 vCPUs (AMD EPYC), summing to 59 s.", "BoltzTraP2, band interpolation and Boltzmann transport (10 atoms, 5 bands, 4,356 irreducible k-points): 1.7 min on 32 vCPUs (AMD EPYC).", "Together these used 2.7 vCPU-hours."]}}